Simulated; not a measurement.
{"formula": "BaAgInSe3", "space_group": "P2_1/m", "property": "Seebeck coefficient against doping and temperature", "of": {"carriers": "holes"}, "method": {"name": "Boltzmann equation at a constant relaxation time, on r²SCAN's bands with spin–orbit coupling and without rVV10", "program": "The DFT code and BoltzTraP2 26.3.1", "known_error": "In our tests on 18 doped crystals with gaps under 1 eV in r²SCAN, it missed 76 measured coefficients by 24 μV/K in the median, and nine in ten by under 100. Our checks add no k-points between the lines that a note describes, so a value can occasionally be off by several times what they show, above all where many bands cross near an edge, as in a supercell."}, "notes": ["Each mass is that of one parabolic band with as many holes and the same conductivity or Seebeck coefficient. Those are of the holes alone, and count the undoped crystal's own among them.", "While one sign of carrier conducts, the coefficient depends on how the relaxation time changes with energy, and not on its length. The second set of values has scattering in proportion to the density of states, which in doped crystals missed measurements by more, nearly always falling short, and sometimes had the wrong sign.", "The highest power factor is sought among the dopings of 10¹⁷ to 10²¹ per cm³ that give the coefficient the carriers' own sign, and leave the Fermi level within 0.5 eV of the gap.", "Doping only moves the Fermi level in the static crystal's bands, which is crude at 10²¹ per cm³. Phonon drag and polarons are left out, and whether the crystal can be so doped or so heated isn't calculated.", "The remaining notes are on the crystal's structure and ground state.", "r²SCAN+rVV10 puts Cu's and Ag's filled d levels too high, so such a compound's gap is typically 0.6 to 1.1 eV too narrow, and can close."], "caution": "Some of these results are doubtful; see the notes after them.", "structure": {"cell": {"a": 8.337, "b": 4.254, "c": 9.335, "beta": 105.49}, "sites": [["Ag", "2e", 0.0753, 0.25, 0.086], ["Ba", "2e", 0.2097, 0.25, 0.7594], ["In", "2e", 0.6761, 0.25, 0.6462], ["Se", "2e", 0.1059, 0.25, 0.3762], ["Se", "2e", 0.5517, 0.25, 0.3511], ["Se", "2e", 0.7353, 0.25, 0.951]], "relaxed_in": "r²SCAN+rVV10", "starting_structure": "a calculated one from the Open Quantum Materials Database"}, "values": {"net_doping_per_cm3": [1e+18, 1e+19, 1e+20, 1e+21], "seebeck_coefficient_microvolt_per_K": {"300 K": [539, 343, 162, 21], "600 K": [620, 422, 227, 43], "900 K": [483, 456, 260, 70]}, "seebeck_coefficient_with_scattering_by_density_of_states_microvolt_per_K": {"300 K": [472, 278, 113, 36], "600 K": [577, 383, 197, 46], "900 K": [-217, 408, 240, 55]}, "seebeck_coefficient_by_axis_microvolt_per_K": {"best conducting": {"300 K": [543, 347, 166, 23], "600 K": [625, 427, 232, 42], "900 K": [552, 459, 263, 63]}, "second": {"300 K": [527, 330, 144, -33], "600 K": [586, 388, 189, 25], "900 K": [279, 424, 232, 108]}, "third": {"300 K": [479, 282, 92, 10], "600 K": [556, 361, 169, 157], "900 K": [-293, 452, 307, 287]}}, "conductivity_over_relaxation_time_1e18_per_ohm_m_s": {"300 K": [0.031, 0.31, 2.8, 18], "600 K": [0.025, 0.25, 2.4, 16], "900 K": [0.025, 0.21, 2.0, 15]}, "conductivity_over_relaxation_time_by_axis_1e18_per_ohm_m_s": {"best conducting": {"300 K": [0.079, 0.78, 7.2, 50], "600 K": [0.065, 0.65, 6.3, 46], "900 K": [0.063, 0.56, 5.5, 40]}, "second": {"300 K": [0.013, 0.12, 1.1, 2.3], "600 K": [0.0083, 0.082, 0.74, 2.5], "900 K": [0.0083, 0.059, 0.55, 2.9]}, "third": {"300 K": [0.003, 0.029, 0.2, 0.3], "600 K": [0.0014, 0.014, 0.11, 0.45], "900 K": [0.0035, 0.011, 0.095, 0.91]}}, "undoped_seebeck_coefficient_microvolt_per_K": {"600 K": -495, "900 K": -302}, "undoped_seebeck_coefficient_with_scattering_by_density_of_states_microvolt_per_K": {"600 K": -762, "900 K": -503}, "undoped_seebeck_coefficient_by_axis_microvolt_per_K": {"best conducting": {"600 K": -241, "900 K": -149}, "second": {"600 K": -777, "900 K": -561}, "third": {"600 K": -726, "900 K": -479}}, "undoped_conductivity_over_relaxation_time_1e18_per_ohm_m_s": {"600 K": 0.00059, "900 K": 0.019}, "undoped_conductivity_over_relaxation_time_by_axis_1e18_per_ohm_m_s": {"best conducting": {"600 K": 0.00089, "900 K": 0.033}, "second": {"600 K": 0.00048, "900 K": 0.013}, "third": {"600 K": 0.0004, "900 K": 0.0097}}, "undoped_carriers_of_each_sign_per_cm3": {"600 K": 4500000000000000.0, "900 K": 2.2e+17}, "fermi_level_below_the_valence_band_top_eV": {"300 K": [-0.1, -0.04, 0.04, 0.22], "600 K": [-0.26, -0.14, -0.01, 0.22], "900 K": [-0.43, -0.25, -0.07, 0.21]}, "conductivity_mass_in_electron_masses": {"300 K": [0.89, 0.91, 0.99, 1.6], "600 K": [1.1, 1.1, 1.2, 1.7], "900 K": [1.3, 1.3, 1.4, 1.9]}, "seebeck_mass_in_electron_masses": {"300 K": [1.4, 1.4, 1.5, 0.69], "600 K": [1.3, 1.3, 1.3, 0.71], "900 K": [1.2, 1.2, 1.1, 0.8]}, "highest_power_factor_over_relaxation_time_1e10_W_per_m_K2_s": {"300 K": 7.5, "600 K": 13, "900 K": 16}, "doping_at_that_power_factor_per_cm3": {"300 K": 1e+20, "600 K": 2e+20, "900 K": 2e+20}, "seebeck_coefficient_at_that_power_factor_microvolt_per_K": {"300 K": 154, "600 K": 177, "900 K": 186}, "gap_of_these_bands_eV": 0.92}, "ground_state": {"method": "r²SCAN+rVV10", "program": "dft", "energy_above_hull_meV_per_atom": 53, "magnetic_order": "none"}, "notes_on_the_results": {"notes": ["The undoped crystal's own electrons and holes change the coefficient by 10 μV/K or more up to 10¹⁸ per cm³ at 900 K, and the second set's often at heavier doping and lower temperature too. Those values hang on the gap, and on giving electrons and holes the same relaxation time. r²SCAN usually makes a gap too narrow. HSE06 gives these bands a gap of 1.30 eV.", "The bands have a gap of 0.92 eV, against a gap of 0.94 eV without spin–orbit coupling.", "Within 0.3 eV of their top, the valence bands have maxima at Γ (one valley).", "The sums count the calculated bands' states within 1.2 eV of the band edges, with BoltzTraP2's limit on the Fermi function's argument (fd._FD_XMAX) set to 60. For the second set, our script finds the mean squared velocity at each energy in bins of 0.005 meV, on up to eight randomly shifted k-meshes.", "BoltzTraP2 interpolated the bands from 927 k-points that symmetry leaves distinct, and misses further points near the edges by about 1 meV. The crystal's lattice planes lie up to 9.0 Å apart, so each k-point near a band edge was put on a line of 16 across the zone, at right angles to those planes. As a check, the sums were repeated with lines of half as many, and with a Fourier series that is smoother from one line to the next, each time with other random shifts. That changes the given tables of Seebeck coefficients and conductivities by 1% or less, with a coefficient's size taken as at least 86 μV/K and at most 500.", "The undoped values hang on the gap, and the coefficient above all on the assumption that electrons and holes have the same relaxation time. At 600 K they hold only for a perfect crystal, since a real one's defects can outnumber so few carriers. At 300 K so few carriers cross the gap that they aren't given.", "The values without an axis are for grains of all orientations side by side. In so low a symmetry the axes are the conductivity's principal ones, which are found anew at each doping and temperature. It can conduct under 5% as well along the second and along the third as it does at best, so the coefficient there is of little use, and a few carriers of the other sign can set it."]}, "run_times": {"this_property": ["r²SCAN single point, 2 runs (12 atoms): 11 s (32 k-points) and 23 s (120 k-points) on 4 vCPUs (AMD EPYC).", "r²SCAN single point with band energies (12 atoms, 72 k-points, bands at 141 k-points): 16 s on 16 vCPUs (AMD EPYC).", "r²SCAN single point with band energies (12 atoms, 72 k-points, bands at 5 k-points): 25 s on 4 vCPUs (AMD EPYC).", "r²SCAN+SOC single point with band energies, 4 runs (12 atoms, 60 k-points): from 34 s (bands at 5 k-points) to 84 s (bands at 110 k-points) on 16 vCPUs (Intel Xeon), summing to 3.5 min.", "r²SCAN+SOC single point with band energies, 4 runs (12 atoms, 60 k-points, bands at 179 k-points): 2.8 to 3.8 min each on 16 vCPUs (Intel Xeon), summing to 13 min.", "BoltzTraP2, band interpolation and Boltzmann transport, 3 runs (12 atoms, 10 bands): from 22 s to 41 s (both of those: 927 irreducible k-points) on 4 vCPUs (AMD EPYC), summing to 92 s.", "BoltzTraP2, band interpolation and search for valleys (12 atoms, 10 bands, 217 irreducible k-points): 5 s on 4 vCPUs (AMD EPYC).", "Together these used 4.7 vCPU-hours."]}}